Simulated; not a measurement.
{"formula": "Ba2RuO5", "space_group": "I4mm", "property": "band gap under pressure", "method": {"name": "r²SCAN, from cells of slightly less and more volume with the shape and atoms relaxed, at 0 K", "program": "dft", "known_error": "In our tests of r²SCAN on nine mostly stiff crystals without moments, the gap's dE/d ln V was on average 1.0 eV from the measured one and its dE/dP 7 meV per GPa, though a soft crystal's error per GPa can be many times that."}, "caution": "Some of these results are doubtful; see the notes after them.", "structure": {"cell": {"a": 6.156, "c": 7.36}, "sites": [["Ba", "4b", 0, 0.5, 0], ["Ru", "2a", 0, 0, 0.2005], ["O", "2a", 0, 0, 0.9704], ["O", "8c", 0.2062, 0.2062, 0.2802]], "relaxed_in": "r²SCAN", "starting_structure": "a calculated one from the Alexandria database"}, "values": {"gap_slope_with_pressure_meV_per_GPa": -7.9, "gap_slope_with_log_volume_eV": 0.42, "least_direct_gap_slope_with_log_volume_eV": -0.02, "hydrostatic_bulk_modulus_GPa": 53.2}, "ground_state": {"method": "r²SCAN", "program": "dft", "energy_above_hull_meV_per_atom": 106, "band_gap_eV": 0.61, "magnetic_order": "none"}, "notes_on_the_results": {"notes": ["With 2% less and more volume (steps of 0.02 in ln V), and the shape and atoms relaxed, the pressure changes by +1.15 and −0.98 GPa, which is a bulk modulus of 53.2 GPa. Each 1% of volume changes a by 0.24% and c by 0.53%.", "The r²SCAN gap changes by −9 meV when squeezed and by +8 meV when stretched, so dE/d ln V is 0.42 eV and dE/dP is −7.9 meV per GPa.", "The least direct gap changes by 0 meV when squeezed and by 0 meV when stretched, so its dE/d ln V is −0.02 eV and its dE/dP is 0.3 meV per GPa.", "A slope of under 1 eV in the volume is within the method's error, so even its sign is unsure.", "The remaining notes are on the crystal's structure and ground state.", "Another structure of this formula, one from OQMD in space group P4/mmm, lies 34 meV per atom below the crystal.", "At its size, the gap in r²SCAN is typically 20 to 40% too narrow, by our tests, and can be under half the real one."]}, "run_times": {"this_property": ["r²SCAN relaxation in a fixed cell, 5 runs (8 atoms, 7×7×7 k-mesh): from 14 s (2 steps) to 26 s (5 steps) on 4 vCPUs (AMD EPYC), summing to 99 s.", "r²SCAN single point with band energies, 3 runs (8 atoms, 192 k-points, bands at 38 k-points): 11 to 12 s each on 4 vCPUs (AMD EPYC), summing to 35 s.", "Together these used 8.9 vCPU-minutes."]}}